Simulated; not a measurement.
{"formula": "K2MgGeTe4", "space_group": "I-42m", "property": "band gap", "method": {"name": "HSE06, without phonons or spin–orbit coupling, but for the values that name the coupling", "program": "dft", "known_error": "In our tests on 150 semiconductors to which it gave 1 to 4 eV, HSE06 missed the measured gap by 0.3 eV on average, and was up to about 1 eV too narrow in ionic ones."}, "notes": ["HSE06's band edges were sought on its k-mesh, at points where the ground state's bands lie at or near their edges, and where its own levels pointed to a narrower gap. So a place that symmetry doesn't fix is usually taken from those bands, and is only rough.", "The change that spin–orbit coupling makes to the gap is from HSE06 made self-consistent with it.", "In our tests on 16 gaps under 4 eV, HSE06 with the coupling was 0.2 eV narrower than measured on average, and it can be 1 eV narrower in an ionic crystal.", "Coordinates of k are in the reciprocal axes of the conventional cell."], "values": {"band_gap_eV": 1.34, "gap_type": "indirect", "valence_top_at": "near k = (0.25, 0.25, 0)", "conduction_bottom_at": "zone-boundary point k = (1, 0, 0)", "least_direct_gap_eV": 1.43, "least_direct_gap_at": "zone-boundary point k = (1, 0, 0)", "band_gap_with_spin_orbit_eV": 1.19, "least_direct_gap_with_spin_orbit_eV": 1.41}, "structure": {"cell": {"a": 8.544, "c": 7.133}, "sites": [["K", "4c", 0, 0.5, 0], ["Mg", "2a", 0, 0, 0], ["Ge", "2b", 0, 0, 0.5], ["Te", "8i", 0.1695, 0.1695, 0.2725]], "relaxed_in": "r²SCAN+rVV10", "starting_structure": "a calculated one, made by putting other elements into a structure from the Materials Project or the Crystallography Open Database and relaxing it with the learned potential PET-OMat"}, "ground_state": {"method": "r²SCAN+rVV10", "program": "dft", "energy_above_hull_meV_per_atom": 0, "band_gap_eV": 0.92, "band_gap_with_spin_orbit_eV": 0.8, "magnetic_order": "none"}, "run_times": {"this_property": ["HSE06 single point (8 atoms, 4×4×4 k-mesh): 15 s on 16 vCPUs (AMD EPYC).", "HSE06 single point with band energies, 2 runs (8 atoms): 8 s (3×3×3 k-mesh, bands at 2 k-points) and 26 s (4×4×4 k-mesh, bands at 1 k-point) on 16 vCPUs.", "HSE06+SOC single point with band energies (8 atoms, 3×3×3 k-mesh, bands at 2 k-points): 2.0 min on 16 vCPUs (Intel Xeon).", "Together these used 45 vCPU-minutes."]}}